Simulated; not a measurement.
{"formula": "Ba5Eu8Zn4O21", "space_group": "I4/m", "property": "band gap", "method": {"name": "HSE06, without phonons or spin–orbit coupling", "program": "dft", "known_error": "We have no test on trivalent europium, whose empty 4f level may set the gap, and in our tests on three chalcogenides of divalent europium, whose gaps start from 4f levels, HSE06 was 1 to 1.5 eV narrower than the measured gap."}, "notes": ["HSE06 with spin–orbit coupling isn't set up here for magnets.", "Spin–orbit coupling, which is left out, splits a partly filled f shell, and may change this gap markedly.", "Coordinates of k are in the reciprocal axes of the conventional cell.", "The remaining notes are on the crystal's structure and ground state.", "r²SCAN puts Eu's filled 4f levels too high, which narrows the gap of a compound of divalent Eu or closes it, and its volume can be 5% too small. It also binds trivalent Eu too weakly, by about 0.6 eV for each Eu atom beyond its usual error, in our test against measurement.", "r²SCAN can choose the wrong magnetic order, or give one to a crystal that really has none."], "caution": "The crystal's structure or ground state is in some doubt; see the notes after the results.", "structure": {"cell": {"a": 13.973, "c": 5.773}, "sites": [["Ba", "2a", 0, 0, 0], ["Ba", "8h", 0.1381, 0.4683, 0], ["Eu", "8h", 0.1657, 0.7504, 0], ["Eu", "8h", 0.3572, 0.5886, 0], ["Zn", "8h", 0.0424, 0.2533, 0], ["O", "2b", 0, 0, 0.5], ["O", "8h", 0.0319, 0.6258, 0], ["O", "16i", 0.0455, 0.8207, 0.2463], ["O", "16i", 0.1463, 0.2605, 0.2444]], "relaxed_in": "r²SCAN", "starting_structure": "a measured one from the Crystallography Open Database"}, "values": {"band_gap_eV": 3.06, "gap_type": "direct", "valence_top_at": "zone-boundary point k = (0.5, 0.5, 0)", "conduction_bottom_at": "zone-boundary point k = (0.5, 0.5, 0)", "least_direct_gap_eV": 3.06, "band_gap_with_spin_orbit_eV": null}, "ground_state": {"method": "r²SCAN", "program": "dft", "energy_above_hull_meV_per_atom": 0, "band_gap_eV": 0.3, "magnetic_order": "ferromagnetic"}, "notes_on_the_results": {"notes": ["Both edges belong to the majority spin.", "The remaining notes are on the crystal's structure and ground state.", "Its Eu has a moment of about 6 μB, which marks it as trivalent, or nearly so. The real trivalent ion has no moment in its ground state, since its orbital moment, which is left out here, cancels its spin. r²SCAN also puts its one empty majority-spin 4f level at or just above the Fermi level, which closes any real gap or makes it far too narrow."]}, "run_times": {"this_property": ["HSE06 single point with band energies (38 atoms, 24 k-points, bands at 2 k-points, spin-polarised): 2.3 min on 32 vCPUs (Intel Xeon)."]}}